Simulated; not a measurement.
{"formula": "Y4Hf3O12", "space_group": "P-1", "property": "point defect", "of": {"defect": "Mg on Y's site", "site": ["Y", "2i", 0.1139, 0.1332, 0.4016]}, "method": {"name": "r²SCAN supercell at one k-point, searched from several starting structures in PBEsol, corrected for its size, and set against HSE06's band edges", "program": "VASP 6.6.1, with our DFT code for the band edges and the permittivity, and pydefect 0.10.1 for the correction", "known_error": "Twenty-four acceptors' levels were 0.26 eV from measured ones on average, and mostly too deep, and localised holes were up to 0.8 eV too deep; formation energies were 0.5 eV off for Schottky and Frenkel pairs, nearly all in halides, and a like calculation of neutral oxygen vacancies was 0.8 eV off."}, "notes": ["The remaining notes are on the crystal's structure and ground state.", "The gap in r²SCAN is typically 20 to 30% too narrow, by our tests."], "caution": "Some of these results are doubtful; see the notes after them.", "values": {"host_band_gap_eV": 6.12, "stable_charges": [1, 0, -1], "transition_levels": [{"charges": "+1/0", "above_valence_band_eV": null, "below_conduction_band_eV": null}, {"charges": "0/-1", "above_valence_band_eV": 1.31, "below_conduction_band_eV": 4.81, "kind": "hole localised at the defect"}], "formation_energy_with_fermi_level_at_valence_band_top_eV": {"+1": 1.05, "0": 1.87, "-1": 3.17}, "formation_energy_with_fermi_level_in_mid_gap_eV": 0.11, "growth_for_these_energies": {"favours_the_defect": "most", "chemical_potentials_from_elements_at_0_K_eV": {"Mg": -4.85, "Y": -8.07}, "in_equilibrium_with": ["O₂ gas at 1000 K and 1 bar", "solid Y₂Hf₄O₁₁ from our own calculations", "solid MgO from the Materials Project"]}, "unpaired_electrons": {"+1": 0, "0": 1, "-1": 0}, "capture_of_a_carrier": {"charge_before": 0, "captures": "electron", "zero_phonon_line_eV": 4.81, "relaxation_energy_eV": 1.38, "mean_phonon_energy_meV": 51, "huang_rhys_factor": 26.9, "classical_barrier_to_nonradiative_capture_eV": 2.14, "emission_peak_if_radiative_eV": 3.43, "emission_width_at_300_K_eV": 0.72}}, "structure": {"cell": {"a": 6.336, "b": 6.432, "c": 12.714, "alpha": 99.26, "beta": 99.21, "gamma": 99.31}, "sites": [["Y", "2i", 0.1139, 0.1332, 0.4016], ["Y", "2i", 0.1909, 0.3888, 0.6822], ["Y", "2i", 0.2045, 0.3902, 0.1815], ["Y", "2i", 0.358, 0.6951, 0.9483], ["Hf", "2i", 0.1073, 0.1426, 0.9055], ["Hf", "2i", 0.3525, 0.6708, 0.4476], ["Hf", "2i", 0.4911, 0.9929, 0.7467], ["O", "2i", 0.0647, 0.8337, 0.9622], ["O", "2i", 0.0698, 0.4129, 0.8426], ["O", "2i", 0.0916, 0.8182, 0.4615], ["O", "2i", 0.0952, 0.4338, 0.343], ["O", "2i", 0.1796, 0.0545, 0.7165], ["O", "2i", 0.1851, 0.0328, 0.2039], ["O", "2i", 0.3132, 0.402, 0.028], ["O", "2i", 0.3287, 0.423, 0.534], ["O", "2i", 0.4223, 0.076, 0.9046], ["O", "2i", 0.4263, 0.7005, 0.2944], ["O", "2i", 0.4273, 0.6835, 0.7783], ["O", "2i", 0.476, 0.1161, 0.4106]], "relaxed_in": "r²SCAN", "starting_structure": "a guess, made by putting other elements into another crystal's structure, and relaxing or resizing it with learned potentials"}, "ground_state": {"method": "r²SCAN", "program": "our DFT code", "energy_above_hull_meV_per_atom": 10, "magnetic_order": "none"}, "notes_on_the_results": {"notes": ["Charges from +3 to −1 were calculated, in a supercell of 114 atoms whose images lie 9.7 Å apart. There, at one mean-value k-point, away from Γ, VASP relaxed 16 defect structures with PBEsol, and then, with r²SCAN, the best at each charge that the defect held. A relaxation stops, often at its first step in the second functional, once it is predicted to gain under 4 meV more in the first or 8 meV in the second, and that gain is counted. One that runs out of steps may have up to 50 meV left. The size correction (after Kumagai and Oba) uses a static permittivity of 17 to 21 by axis. Of three sites it is on the one that is lowest at a charge of −1, by 0.16 and 0.18 eV in PBEsol. Its other charges were started only there, and on another site its levels may differ. Of the four sites that Y has, only three were calculated.", "Aligned by the mean electrostatic potential, HSE06's valence-band top lies 0.73 eV below r²SCAN's, and its conduction-band bottom 0.34 eV above r²SCAN's, whose gap is 5.05 eV with the supercell's settings. These values leave out spin–orbit coupling, which hardly changes the ground state's gap. Unless it is said below, a deep level stays put while those edges move, so its depth changes by that edge's shift.", "The level (+1/0) isn't settled, since if the localised hole comes out too deep, it comes out too near the valence band. The crossing (+1/−1) doesn't depend on that, and lies 1.06 eV above the valence-band top. At the level (0/−1) the hole is localised on a single O (one with 2 Hf, 1 Mg and 1 Y neighbours). Its energy is taken from the orbital that it empties, in the distorted cell with that orbital filled, since r²SCAN would spread it out, and moves with the valence-band top from r²SCAN to HSE06.", "At a charge of −1, it has 6 O at 2.07 to 2.43 Å, where Y had 7 O at 2.20 to 2.62 Å (of which 1 O is now 3.09 Å away). At a charge of +1, it has 6 O at 2.01 to 2.47 Å, where Y had 7 O at 2.20 to 2.62 Å (of which 1 O is now 2.97 Å away), and lies 0.3 Å off the site, and one O atom has moved 0.8 Å off its site, and two O have formed a bond of 1.52 Å. At a charge of 0 the defect has the localised hole. 75% of its orbital is on one O, with 7% on another O nearby. The first O's 2 bonds to Hf, of 2.05 to 2.57 Å, lengthen by between 0.12 and 0.58 Å, its bond to Mg, of 2.13 Å, shortens by 0.05 Å, and its bond to Y, of 2.26 Å, lengthens by 0.12 Å. The O moves 0.41 Å relative to those neighbours.", "At a charge of 0 the defect can capture an electron from the conduction-band bottom, which frees 4.81 eV. The atoms then move, by 4.4 amu^½ Å in mass-weighted distance, and give 1.38 eV to phonons, so the emission peaks at 3.43 eV. Of that relaxation, 0.33 eV is the correction for the cell's size, mostly for the ions' polarisation beyond it. The motion and its forces are only those within the cell. By the forces that set off that motion, the phonons' mean energy is 51 meV, and so the Huang–Rhys factor is 27. That makes the band 0.63 eV wide at half its height in the cold, and 0.72 eV at 300 K. The two states' parabolas cross 2.1 eV up, which is the classical barrier to capture without light. Any error in HSE06's gap passes into these energies. Stiff modes rule the phonons' mean energy, so the Huang–Rhys factor is a lower bound. The electron is taken from its band's edge, though by this method it first traps itself in this crystal, by 0.70 eV, which would lower the zero-phonon line by as much. In our tests in GaN, this method's emission peaks were 0.15 to 0.9 eV too low.", "By this method a hole also traps itself in the perfect crystal, by 0.72 eV, so no more than the rest of its depth binds it to the defect.", "These numbers aren't settled, and are only for information. Counted from the valence-band top, the runs put the level (+1/0) at 0.81 eV.", "O₂ is taken as no richer than at 1000 K and 1 bar, and all else is at 0 K. With the Fermi level less than 2.94 eV below the conduction-band bottom its energy is below zero, so it would form until it had pushed the Fermi level back.", "The charge 0 is stable by only 0.25 eV, which is within this method's error, so it may not be stable at all. This Mg has no valence electron left to give once the defect's charge is −1, so at +1 the further holes are on the host's atoms. Only the nearest neighbours are listed, so longer bonds may be left out. HSE06 often makes so wide a gap too narrow, by a few tenths of an eV or, in the widest, by over 2 eV, so levels may lie further from one edge or both than is given, and one just inside the true gap may be missed. The edges' error also passes into the formation energies of charged states, and of those with a shallow or localised carrier.", "The remaining notes are on the crystal's structure and ground state.", "The crystal lies 10 meV per atom above another structure of this formula, one from our own calculations in space group P-1 too but with its atoms arranged differently."]}, "run_times": {"this_property": ["Our DFT code, r²SCAN single point (38 atoms, 24 k-points): 10 s on 16 vCPUs (AMD EPYC).", "Our DFT code, HSE06 single point with band energies (38 atoms, 12 k-points, bands at 6 k-points): 7.8 min on 16 vCPUs (AMD EPYC).", "Our DFT code, r²SCAN single point with band energies (38 atoms, 50 k-points, bands at 4 k-points): 20 s on 16 vCPUs (Intel Xeon).", "Our DFT code, r²SCAN DFPT Γ-point phonons, permittivity and Born charges with their ground state (38 atoms, 24 k-points, further k-points of its own for the field's response): 3.6 min on 16 vCPUs (AMD EPYC).", "pydefect, finite-size charge corrections, 25 runs: 2 to 7 s each on 4 vCPUs (AMD EPYC), summing to 69 s.", "Its runs, timed or not, include those on the perfect crystal, and any on an element, but not those behind its hull of competing phases."]}}